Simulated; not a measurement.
{"formula": "BaAl4O7", "space_group": "Pnma", "property": "point defect", "of": {"defect": "Mg on Al's site", "site": ["Al", "8d", 0.1569, 0.0016, 0.7997]}, "method": {"name": "r²SCAN supercell at one k-point, searched from several starting structures in PBEsol, corrected for its size, and set against HSE06's band edges", "program": "VASP 6.6.1, with our DFT code for the band edges and the permittivity, and pydefect 0.10.1 for the correction", "known_error": "Twenty-four acceptors' levels were 0.26 eV from measured ones on average, and mostly too deep, and localised holes were up to 0.8 eV too deep; formation energies were 0.5 eV off for Schottky and Frenkel pairs, nearly all in halides, and a like calculation of neutral oxygen vacancies was 0.8 eV off."}, "notes": ["Charges from +1 to −1 were calculated, in a supercell of 96 atoms whose images lie 9.8 Å apart. There, at one mean-value k-point, away from Γ, VASP relaxed eleven defect structures with PBEsol, and then, with r²SCAN, the best at each charge that the defect held. A relaxation stops, often at its first step in the second functional, once it is predicted to gain under 4 meV more in the first or 8 meV in the second, and that gain is counted. One that runs out of steps may have up to 50 meV left. The size correction (after Kumagai and Oba) uses a static permittivity of 8.6 to 16.8 by axis. Of two sites it is on the one that is lowest at a charge of −1, by 0.42 eV in PBEsol. Its other charges were started only there, and on another site its levels may differ.", "The remaining notes are on the crystal's structure and ground state.", "The gap in r²SCAN is typically 20 to 30% too narrow, by our tests."], "caution": "Some of these results are doubtful; see the notes after them.", "structure": {"cell": {"a": 10.264, "b": 12.891, "c": 4.898}, "sites": [["Ba", "4c", 0.1664, 0.25, 0.2266], ["Al", "8d", 0.0922, 0.6319, 0.2937], ["Al", "8d", 0.1569, 0.0016, 0.7997], ["O", "4c", 0.3384, 0.25, 0.7082], ["O", "8d", 0.0693, 0.1162, 0.8024], ["O", "8d", 0.1097, 0.6134, 0.6454], ["O", "8d", 0.1899, 0.5312, 0.1453]], "relaxed_in": "r²SCAN", "starting_structure": "a calculated one from the Materials Project"}, "values": {"host_band_gap_eV": 6.03, "stable_charges": [0, -1], "further_charges_may_be_stable": true, "transition_levels": [{"charges": "0/-1", "above_valence_band_eV": 1.86, "below_conduction_band_eV": 4.17, "kind": "hole localised at the defect"}], "formation_energy_with_fermi_level_at_valence_band_top_eV": {"+1": 2.07, "0": 1.87, "-1": 3.73}, "formation_energy_with_fermi_level_in_mid_gap_eV": 0.72, "growth_for_these_energies": {"favours_the_defect": "most", "chemical_potentials_from_elements_at_0_K_eV": {"Mg": -5.07, "Al": -6.66}, "in_equilibrium_with": ["the phases into which the crystal would decompose, in its place", "O₂ gas at 1000 K and 1 bar", "solid Ba₂Al₆O₁₁ (structure by analogy)", "solid Ba₇Al₆₄O₁₀₃ from the Materials Project", "solid MgAl₂O₄ from the Materials Project"]}, "unpaired_electrons": {"0": 1, "-1": 0}, "capture_of_a_carrier": {"charge_before": 0, "captures": "electron", "zero_phonon_line_eV": 4.17, "relaxation_energy_eV": 1.63, "mean_phonon_energy_meV": 57, "huang_rhys_factor": null, "classical_barrier_to_nonradiative_capture_eV": 0.99, "emission_peak_if_radiative_eV": 2.54, "emission_width_at_300_K_eV": 0.8}}, "ground_state": {"method": "r²SCAN", "program": "our DFT code", "energy_above_hull_meV_per_atom": 40, "magnetic_order": "none"}, "notes_on_the_results": {"notes": ["Aligned by the mean electrostatic potential, HSE06's valence-band top lies 0.82 eV below r²SCAN's, and its conduction-band bottom 0.17 eV above r²SCAN's, whose gap is 5.05 eV with the supercell's settings. Unless it is said below, a deep level stays put while those edges move, so its depth changes by that edge's shift.", "At the level (0/−1) the hole is localised on a single O (one with 1 Al, 2 Ba and 1 Mg neighbours). Its energy is taken from the orbital that it empties, in the distorted cell with that orbital filled, since r²SCAN would spread it out, and moves with the valence-band top from r²SCAN to HSE06. It isn't known whether the defect can turn positive, since no starting structure put a second hole into the first one's distortion.", "At a charge of −1, it has 4 O at 1.91 to 1.96 Å, where Al had 4 O at 1.73 to 1.79 Å. At a charge of 0 the defect has the localised hole. 79% of its orbital is on one O, with 13% on another O nearby. The first O's bond to Al, of 1.73 Å, lengthens by 0.06 Å, its bond to Mg, of 1.92 Å, lengthens by 0.08 Å, and its 2 bonds to Ba, of 2.77 to 2.97 Å, lengthen by between 0.08 and 0.77 Å. The O moves 0.38 Å relative to those neighbours.", "At a charge of +1 it or the atoms near it can rearrange, but the best such structure that was found misses being stable by 0.19 eV where it comes nearest: it has 5 O at 1.85 to 2.18 Å, where Al had 4 O at 1.73 to 1.79 Å, and lies 0.6 Å off the site, and 3 O atoms have moved 0.9 to 1.1 Å off their sites, and two O have formed a bond of 1.53 Å.", "These energies put the crystal 40 meV per atom above its competing phases of other formulas, so it is taken as level with them, which narrows the chemical potentials' range or fixes them.", "At a charge of 0 the defect can capture an electron from the conduction-band bottom, which frees 4.17 eV. The atoms then move, by 7.0 amu^½ Å in mass-weighted distance, and give 1.63 eV to phonons, so the emission peaks at 2.54 eV. Of that relaxation, 0.52 eV is the correction for the cell's size, mostly for the ions' polarisation beyond it. The motion and its forces are only those within the cell. By the forces that set off that motion, the phonons' mean energy is 57 meV, and so the Huang–Rhys factor is 29. That makes the band 0.72 eV wide at half its height in the cold, and 0.80 eV at 300 K. The two states' parabolas cross 0.99 eV up, which is the classical barrier to capture without light. Any error in HSE06's gap passes into these energies. Stiff modes rule the phonons' mean energy, and far softer ones the atoms' motion, so that Huang–Rhys factor can't be trusted. In our tests in GaN, this method's emission peaks were 0.15 to 0.9 eV too low.", "By this method a hole also traps itself in the perfect crystal, by 1.15 eV, so no more than the rest of its depth binds it to the defect.", "O₂ is taken as no richer than at 1000 K and 1 bar, and all else is at 0 K. With the Fermi level less than 2.30 eV below the conduction-band bottom its energy is below zero, so it would form until it had pushed the Fermi level back.", "Only the nearest neighbours are listed, so longer bonds may be left out. HSE06 often makes so wide a gap too narrow, by a few tenths of an eV or, in the widest, by over 2 eV, so levels may lie further from one edge or both than is given, and one just inside the true gap may be missed. The edges' error also passes into the formation energies of charged states, and of those with a shallow or localised carrier.", "The remaining notes are on the crystal's structure and ground state.", "The crystal's relaxation began in space group Pmc2_1 with 48 atoms in the primitive cell, and ended within 0.03 Å of the higher symmetry of space group Pnma.", "Another structure of this formula, one built by analogy with a form of SrAl₄O₇, in space group C2/c, lies 24 meV per atom below the crystal."]}, "run_times": {"this_property": ["Our DFT code, r²SCAN single point (48 atoms, 16 k-points): 42 s on 4 vCPUs (Intel Xeon).", "Our DFT code, r²SCAN single point (48 atoms, 72 k-points): 41 s on 16 vCPUs (Intel Xeon).", "Our DFT code, HSE06 single point with band energies (48 atoms, 8 k-points, bands at 1 k-point): 91 s on 32 vCPUs (AMD EPYC).", "Our DFT code, r²SCAN single point with band energies (48 atoms, 32 k-points, bands at 4 k-points): 15 s on 16 vCPUs (AMD EPYC).", "Our DFT code, r²SCAN DFPT Γ-point phonons, permittivity and Born charges with their ground state (48 atoms, 16 k-points, further k-points of its own for the field's response): 4.8 min on 16 vCPUs (Intel Xeon).", "pydefect, finite-size charge corrections, 19 runs: 2 to 4 s each on 4 vCPUs, summing to 51 s.", "Its runs, timed or not, include those on the perfect crystal, and any on an element, but not those behind its hull of competing phases."]}}